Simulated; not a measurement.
{"formula": "Na4Bi2O5", "space_group": "P-1", "property": "relaxed structure and formation energy", "method": {"name": "r²SCAN", "program": "dft", "known_error": "On oxides and halides in our tests, it missed measured formation enthalpies by 0.07 eV per atom and volumes by 1% on average. Its competing phases and elements may have used any of our builds. Put on one zero, their energies agreed within 0.13 meV per atom in nine of ten, but about one magnetic run in fifty ended in another state."}, "notes": ["A learned potential took the relaxation's first steps, and DFT finished it. No distortion of lower symmetry was looked for, except any that an order of spins or orbitals brings, so the crystal may be unstable against one.", "The values with spin–orbit coupling rest on a further run, with no atom moved. All the others leave it out. In our tests on four compounds of Pb, formation energies lay 0.12 eV per atom below measured enthalpies on average without the coupling, and 0.03 below with it.", "The hull is built from a list of measured and predicted phases of these elements, in the same method. Most of those were relaxed by a learned potential and then loosely by DFT, which in a few left the potential's cell as it was.", "Without spin–orbit coupling, which lowers free atoms of Tl, Pb, Bi and Po, the cohesive energy is too high.", "A label such as Na1 counts that element's sites, in the structure's order.", "The formation energy is relative to bcc Na, rhombohedral Bi and O₂ molecules.", "The relaxed crystal is itself among the listed phases, one from the Materials Project."], "values": {"formation_energy_eV_per_atom": -1.52, "energy_above_hull_meV_per_atom": 12, "cohesive_energy_eV_per_atom": 3.62, "band_gap_eV": 2.51, "gap_is_direct": false, "least_direct_gap_eV": 2.6, "density_g_per_cm3": 5.7, "volume_Å3_per_atom": 15.62, "magnetic_order": "none", "formation_energy_with_spin_orbit_eV_per_atom": -1.459, "band_gap_with_spin_orbit_eV": 2.46, "least_direct_gap_with_spin_orbit_eV": 2.54, "dimensions_of_bonding": 3, "is_polar": false, "nearest_neighbours_Å": {"Bi–O": 2.03, "Na–O": 2.25}, "neighbours": {"Na1": "5 O at 2.25 to 2.69 Å [NaO₅ square pyramid]", "Na2": "4 O at 2.29 to 2.50 Å [NaO₄, with angles of 83 to 168°]", "Na3": "6 O at 2.34 to 2.65 Å [NaO₆ octahedron, uneven bonds, angles 76 to 99°]", "Na4": "6 O at 2.45 to 2.60 Å [NaO₆ octahedron, angles 76 to 99°]", "Bi1": "3 O (1 at 2.04, 1 at 2.07 and 1 at 2.12 Å) [BiO₃ trigonal pyramid]", "Bi2": "5 O (4 at 2.03 to 2.46 and 1 at 3.02 Å)", "O1 and O4": "1 Bi at 2.03 to 2.04 Å and 5 Na at 2.25 to 2.69 Å", "O2": "3 Bi (1 at 2.10, 1 at 2.46 and 1 at 3.02 Å) and 3 Na (1 at 2.35, 1 at 2.38 and 1 at 2.49 Å)", "O3": "1 Bi at 2.07 Å and 4 Na at 2.29 to 2.45 Å", "O5": "2 Bi at 2.12 and 2.34 Å and 4 Na at 2.48 to 2.65 Å"}, "shortest_distances_of_other_pairs_Å": {"Na–Na": 2.97, "Na–Bi": 3.24, "Bi–Bi": 3.47}, "lowest_mixture_of_other_formulas": [{"formula": "Na3BiO3", "space_group": "I-43m", "share_of_atoms": 0.636, "formation_energy_eV_per_atom": -1.563, "structure_is_from": "the Materials Project"}, {"formula": "NaBiO2", "space_group": "C2/c", "share_of_atoms": 0.364, "formation_energy_eV_per_atom": -1.479, "structure_is_from": "the Materials Project"}], "energy_above_that_mixture_meV_per_atom": 12}, "structure": {"cell": {"a": 5.121, "b": 8.729, "c": 8.892, "alpha": 103.06, "beta": 106.33, "gamma": 107.01}, "sites": [["Na", "2i", 0.0907, 0.0043, 0.1752], ["Na", "2i", 0.105, 0.7, 0.5379], ["Na", "2i", 0.1243, 0.3804, 0.8719], ["Na", "2i", 0.3788, 0.7962, 0.9516], ["Bi", "2i", 0.3577, 0.4361, 0.2662], ["Bi", "2i", 0.387, 0.1246, 0.6294], ["O", "2i", 0.1424, 0.2248, 0.0587], ["O", "2i", 0.2067, 0.8742, 0.379], ["O", "2i", 0.2189, 0.5465, 0.7059], ["O", "2i", 0.3551, 0.9756, 0.7742], ["O", "2i", 0.3675, 0.6202, 0.1458]], "relaxed_in": "r²SCAN", "before_relaxation": {"source": "a calculated one from the Materials Project", "space_group": "P-1", "cell": {"a": 5.025, "b": 8.733, "c": 8.908, "alpha": 103.56, "beta": 105.95, "gamma": 106.5}, "sites": [["Na", "2i", 0.0937, 0.0047, 0.1745], ["Na", "2i", 0.1084, 0.7016, 0.5382], ["Na", "2i", 0.128, 0.3796, 0.8745], ["Na", "2i", 0.3775, 0.7965, 0.9516], ["Bi", "2i", 0.3572, 0.4376, 0.2669], ["Bi", "2i", 0.3857, 0.1253, 0.6299], ["O", "2i", 0.141, 0.2238, 0.0589], ["O", "2i", 0.1962, 0.877, 0.3801], ["O", "2i", 0.2066, 0.5455, 0.7063], ["O", "2i", 0.3574, 0.9742, 0.7742], ["O", "2i", 0.3672, 0.6202, 0.1439]]}}, "notes_on_the_results": {"notes": ["Through its 4 to 6 O, each Na shares edges with 3 to 9 Na and 1 to 4 Bi, and corners with 4 to 6 Na (Na–O–Na 97 to 173°) and 3 to 4 Bi. Through its 3 O, Bi1 shares edges with 3 Na, and corners with 7 Na and 1 Bi (Bi–O–Bi 102°). Through its 5 O, Bi2 shares edges with 6 Na and 2 Bi, and corners with 6 Na and 3 Bi (Bi–O–Bi 102 to 177°).", "Learned potentials relaxed some other structures of this formula and put them higher, and DFT didn't calculate them. The nearest are in space groups P2_1/c and Pnna, and are estimated to lie about 60 and 90 meV per atom higher.", "No moments survive from a start with parallel spins.", "The band gap is indirect, from the zone-boundary point k = (0.5, 0, 0) to the zone-boundary point k = (0.5, 0, −0.5). The least direct gap lies at the zone-boundary point k = (0.5, 0, 0). Here k is in the reciprocal axes of the conventional cell.", "Without spin–orbit coupling, a wide gap in r²SCAN of an oxide of Bi is typically within about 10% of the measured edge of absorption."]}, "run_times": {"relaxation_and_ground_state": ["The learned potential PET-MAD, first guess at the structure, which DFT may not use (22 atoms): 16 s on 4 vCPUs (AMD EPYC).", "r²SCAN single point, 3 runs (22 atoms): from 11 s (24 k-points) to 45 s (120 k-points) on 4 vCPUs, summing to 75 s.", "r²SCAN relaxation (22 atoms, 36 k-points, 7 steps): 8 s on 16 vCPUs (AMD EPYC).", "r²SCAN single point with band energies (22 atoms, 36 k-points, bands at 100 k-points): 3 s on one H100 GPU.", "r²SCAN single point with band energies (22 atoms, 36 k-points, bands at 29 k-points): 14 s on 4 vCPUs (Intel Xeon 6975P-C).", "r²SCAN+SOC single point with band energies (22 atoms, 24 k-points, bands at 14 k-points): 21 s on 16 vCPUs (AMD EPYC).", "Together these used 15 vCPU-minutes and 3 s of an H100."]}}